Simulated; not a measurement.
{"material": "amorphous Si₃₇Te₆₃", "nominal_atomic_percent": {"Si": 37.0, "Te": 63.0}, "how_its_cells_were_made": "A learned potential (a NEP) cooled 6 melts of about 100 atoms (starting temperature 1200 K) at 0.7 K/ps, under 0.3 GPa, and another, PET-MAD, annealed them. VASP, in r²SCAN+rVV10 without spin, then relaxed each glass's atoms and volume at 0 K. The melts were cooled under a load, which was chosen to bring six trial glasses near their measured densities. So fast a quench leaves more disorder than a real glass has, and the composition may really crystallise or unmix.", "cell": "Number 4 of 6. One cell's values scatter about the glass's.", "atoms_in_the_cell": {"Si": 37, "Te": 63}, "structure": {"method": "A learned potential's quench, last relaxed in r²SCAN+rVV10 by our DFT code.", "cubic_cell_side_angstrom": 15.04, "positions_angstrom": {"Si": [[0.43, 10.52, 1.64], [2.84, 6.45, 2.03], [9.13, 5.82, 12.46], [12.5, 4.96, 11.79], [9.18, 12.23, 0.18], [0.45, 14.18, 12.28], [0.75, 1.21, 0.32], [14.84, 7.29, 9.05], [8.57, 0.7, 9.73], [12.96, 7.28, 12.07], [4.56, 10.5, 10.1], [3.68, 3.19, 0.51], [3.8, 8.63, 2.24], [5.83, 10.72, 8.13], [1.1, 3.92, 7.22], [9.04, 3.75, 2.13], [10.63, 5.99, 14.28], [8.86, 13.05, 2.34], [8.77, 13.62, 8.66], [9.59, 13.48, 12.28], [12.72, 12.07, 3.48], [2.25, 11.66, 7.49], [1.28, 0.42, 8.58], [10.5, 3.94, 3.95], [6.14, 1.38, 2.23], [10.1, 0.87, 6.28], [15.0, 12.6, 0.6], [14.63, 4.99, 8.71], [8.25, 0.29, 2.57], [0.12, 11.02, 6.62], [12.93, 8.62, 8.59], [6.29, 3.71, 11.09], [2.86, 4.96, 3.9], [2.83, 2.87, 2.72], [11.53, 6.11, 5.92], [6.62, 7.46, 10.08], [6.64, 9.97, 1.65]], "Te": [[6.71, 3.71, 3.07], [5.85, 11.69, 11.9], [0.56, 5.05, 5.0], [0.31, 7.82, 11.48], [7.93, 0.65, 5.05], [6.18, 1.23, 10.42], [3.56, 3.7, 7.69], [2.51, 10.7, 3.07], [4.54, 5.65, 5.55], [7.54, 8.86, 8.14], [12.43, 4.43, 7.59], [0.31, 2.51, 2.48], [14.87, 11.88, 13.17], [7.65, 13.74, 13.91], [9.13, 11.84, 10.39], [13.95, 0.68, 13.7], [2.95, 14.58, 12.33], [6.85, 12.85, 7.17], [4.19, 8.03, 10.5], [4.83, 9.28, 0.0], [9.16, 5.23, 5.67], [7.82, 7.97, 12.26], [11.44, 8.66, 10.62], [4.12, 10.43, 6.27], [10.35, 4.9, 10.45], [1.84, 7.99, 7.75], [10.4, 0.67, 11.49], [12.94, 13.74, 1.61], [0.21, 8.69, 5.6], [8.98, 6.06, 1.13], [10.26, 12.02, 4.21], [14.41, 3.62, 10.83], [11.38, 8.5, 6.59], [1.94, 14.08, 1.04], [3.77, 12.2, 13.65], [4.11, 4.61, 11.76], [13.64, 11.02, 8.66], [8.86, 9.74, 0.5], [9.65, 1.65, 0.9], [1.9, 2.84, 13.83], [7.01, 5.16, 9.11], [7.68, 3.89, 13.2], [4.47, 5.59, 0.23], [14.53, 12.94, 5.05], [12.21, 7.97, 14.39], [12.28, 5.69, 3.52], [2.82, 14.07, 7.09], [15.03, 1.68, 6.8], [4.14, 0.92, 3.75], [11.21, 12.25, 13.74], [6.0, 8.37, 3.51], [11.02, 13.92, 7.5], [13.35, 9.71, 2.79], [2.19, 11.33, 10.0], [2.51, 2.11, 9.96], [5.35, 1.42, 14.89], [12.11, 3.96, 14.1], [6.44, 12.35, 2.56], [0.91, 8.92, 14.78], [11.77, 1.84, 4.67], [0.45, 6.61, 1.22], [14.47, 14.41, 9.97], [9.14, 2.45, 8.03]]}}, "density": {"method": "The volume that VASP's r²SCAN+rVV10 gave after the learned potential's quench.", "known_error": "It was about 4% under the measured density in 32 chalcogenide glasses and films.", "g_per_cm3": 4.43}, "thermal_conductivity": {"method": "Calculated by the harmonic theory of Allen and Feldman, in r²SCAN+rVV10 without spin, by our plane-wave PAW DFT code. That relaxed the cell's atoms again at its volume, to 0.003 eV/Å, and found its force constants by perturbation theory, at 300 eV and Γ. They were interpolated to 4×4×4 wavevectors. The long-ranged forces of the Born charges are left out in this cell, where the filled and empty levels at that k-point, which may be a defect's, lie within 0.5 eV, and the levels there are smeared by 0.05 eV. A mode's diffusivity sums its couplings to the others by the heat flux, and we gave that sum's delta function a Gaussian's standard deviation of 0.35 meV, which is four spacings of the lower half of the modes. The modes have Bose–Einstein statistics, and the structure is frozen at every temperature. Anharmonicity, the long free paths of sound waves, any electrons' heat and a film's interfaces are left out.", "known_error": "It usually reads low, and it failed its check on changes. For about 35 chalcogenide glasses and films at room temperature, it gave a median of about 0.75 of the measured value, and 0.6 to 1.15 for eight in ten. Most bulk selenides read about 0.7, as did Ge₂Sb₂Te₅, the best-measured film, while one laboratory's films and two Te-rich glasses mostly read high. It followed the changes among bulk Ge–Ga–Se glasses, but among like tellurides it did worse than assuming none. Other temperatures are unchecked, and many such glasses soften or crystallise below 600 K.", "at_300_k_w_per_m_k": 0.138, "along_x_y_and_z_at_300_k_w_per_m_k": [0.13, 0.144, 0.141], "by_temperature_w_per_m_k": {"100 K": 0.12, "150 K": 0.129, "200 K": 0.134, "250 K": 0.136, "300 K": 0.138, "400 K": 0.14, "500 K": 0.141, "600 K": 0.142}}, "run_times": ["r²SCAN+rVV10 relaxation, perturbation theory and Allen–Feldman sums in our DFT code (100 atoms): 849 s on 16 vCPUs (AMD EPYC)."]}